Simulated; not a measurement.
{"formula": "Nb2CoPt", "space_group": "P4/mmm", "property": "magnetic ordering temperature, exchange couplings and magnons", "method": {"name": "r²SCAN linear response, with a classical Monte Carlo", "program": "The DFT code and UppASD 6.0.2"}, "notes": ["The spins are turned slightly, with all the electrons free to relax, and the energy is mapped on E = −Σ J e·e over pairs of unit vectors, so a positive J favours parallel spins.", "The model leaves out anisotropy, which can hold a collinear order against a small gain.", "The Curie–Weiss temperature is much rougher than an ordering temperature, and can have the wrong sign where couplings compete.", "A coupling's neighbours are the number of such pairs that an atom of its first site has, on average.", "The values leave out spin–orbit coupling.", "The remaining notes are on the crystal's structure and ground state.", "r²SCAN puts the magnetic metals Cr, Fe and Co too low in energy beside many of their compounds, so one that has been made can seem unstable, most of all where that element is among its competing phases.", "r²SCAN can give a metal moments that are too large, or that the real one lacks, and can choose the wrong order."], "caution": "Some of these results are doubtful; see the notes after them.", "values": {"neel_temperature_K": null, "mean_field_temperature_K": null, "curie_weiss_temperature_K": -184, "model_keeps_the_order": false, "magnon_bandwidth_meV": null, "mean_spins_with_what_they_induce_μB": {"Co": 1.0}, "chief_couplings": [{"pair": "Co–Co", "distance_Å": 3.91, "neighbours": 2, "spins": "opposed", "J_meV": -27.4}, {"pair": "Co–Co", "distance_Å": 3.97, "neighbours": 4, "spins": "parallel", "J_meV": 13.2}, {"pair": "Co–Co", "distance_Å": 5.57, "neighbours": 8, "spins": "opposed", "J_meV": -2.0}, {"pair": "Co–Co", "distance_Å": 5.61, "neighbours": 4, "spins": "parallel", "J_meV": -7.0}, {"pair": "Co–Co", "distance_Å": 6.84, "neighbours": 8, "spins": "opposed", "J_meV": -1.3}, {"pair": "Co–Co", "distance_Å": 7.83, "neighbours": 2, "spins": "parallel", "J_meV": 1.7}, {"pair": "Co–Co", "distance_Å": 11.22, "neighbours": 4, "spins": "parallel", "J_meV": -1.6}]}, "structure": {"cell": {"a": 3.966, "c": 3.914}, "sites": [["Nb", "2e", 0, 0.5, 0.5], ["Co", "1a", 0, 0, 0], ["Pt", "1c", 0.5, 0.5, 0]], "relaxed_in": "r²SCAN", "starting_structure": "a calculated one from the Alexandria database"}, "ground_state": {"method": "r²SCAN", "program": "dft", "energy_above_hull_meV_per_atom": 56, "magnetic_order": "antiferromagnetic"}, "notes_on_the_results": {"notes": ["In this calculation it is a metal. The moment on Pt (0.11 μB) counts as induced, and not as a spin. Induced moments are by Hirshfeld's partitioning.", "All of one atom's couplings add up to: Co +99.9 meV. In such a sum each counts as positive where it favours this order. The model fades them out between 12 and 24 Å, and each sum is of the faded ones, though the chief couplings are given whole. In the model, parallel spins lie 74 meV per spin above this order, with the structure held.", "Cooled in UppASD, the model ends in a spiral or canted state, 4.0 meV per spin below this order. That gain is 7.5% of the cooled state's energy. In that state the Co–Co pairs at 3.97 Å that are parallel in this order have a mean cosine of +0.71, and the Co–Co pairs at 5.61 Å that are parallel in this order have a mean cosine of +0.42.", "In a classical Monte Carlo (UppASD) the cooled state orders at 232 K, against 416 K in mean field. Since that state isn't the collinear order that was calculated, neither of its temperatures is given as a value. Couplings from small turns may not hold so far from the calculated order, so they suggest only that turning some spins would lower it. Moments this small change their size as they turn, which the model leaves out, so the temperatures may be wrong by a factor of two or more.", "The response is on a k-mesh of 1,183 points, with a smearing of 0.1 eV.", "A metal's distant couplings converge slowly. In our test on 142 metals of up to 16 atoms, by the force theorem, a k-mesh 1.5 times as fine, with the couplings faded out by 36 Å, changed the mean-field temperature by a median 1%. It changed those stiffnesses and magnon speeds that we would give as values by a median 3%, and one in ten by over 14%, and it reversed the order's stability against small turns in 9 of the metals."]}, "run_times": {"this_property": ["r²SCAN single point (8 atoms, 128 k-points, spin-polarised, light settings): 9 s on 4 vCPUs (AMD EPYC).", "r²SCAN single point with exchange couplings (8 atoms, 1,183 k-points, spin-polarised): 19 min on 8 vCPUs (Intel Xeon).", "UppASD, classical Heisenberg Monte Carlo temperature scan with the model's ground state (2 spins and 932 couplings per cell, supercells of some thousands of spins): 10 min on 2 vCPUs (AMD EPYC).", "Together these used 2.9 vCPU-hours."]}}